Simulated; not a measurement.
{"formula": "Ba2NpF8", "space_group": "C2/m", "property": "magnetic ground state among collinear orders", "method": {"name": "r²SCAN", "program": "dft", "known_error": "On compounds of Ce, Yb and the actinides in our tests, it told rightly whether a magnet has a net moment or is an antiferromagnet in 29 of 41, and gave moments to 30 of 43 that have no magnetic order."}, "notes": ["The moments are spins alone, and a site's is that within a sphere whose radius is about 0.4 of its atom's shortest bond.", "The values with spin–orbit coupling rest on a further run, with no atom moved and the spins started along c. All the others leave it out. A small change in an actinide's spin doesn't show that the coupling matters little.", "A partly filled 5f shell has several states in r²SCAN, and a calculation can end in one that is up to 0.1 eV per atom above the lowest, with another gap and another ranking of the magnetic orders.", "The moments on neptunium are the spins alone, without the orbital moment, which opposes the spin and is usually as large or larger. The real moments on neptunium, and their order, may be quite different, or they may vanish.", "r²SCAN puts the filled 5f levels of neptunium too high and the empty ones too low, so the real gap may be much wider than r²SCAN's, as it was by 1.5 to 2 eV in our tests of three dioxides."], "caution": "Some of these results are doubtful; see the notes after them.", "structure": {"cell": {"a": 15.279, "b": 4.219, "c": 5.658, "beta": 110.03}, "sites": [["Ba", "4i", 0.3239, 0, 0.3179], ["Np", "2a", 0, 0, 0], ["F", "4i", 0.0946, 0, 0.3864], ["F", "4i", 0.132, 0, 0.9271], ["F", "4i", 0.2834, 0, 0.7391], ["F", "4i", 0.487, 0, 0.2008]], "relaxed_in": "r²SCAN", "starting_structure": "a calculated one from the Alexandria database"}, "values": {"magnetic_order": "ferromagnetic", "kind_of_order_is_decided_in_this_method": false, "net_moment_μB_per_formula_unit": 3.0, "magnetisation_T": 0.2, "site_moments_μB": {"Np": 2.58}, "with_spin_orbit": {"sizes_of_spin_moments_μB": {"Np": 2.46}, "net_spin_moment_μB_per_formula_unit": 2.88}, "without_it_on_the_same_k_points": {"sizes_of_spin_moments_μB": {"Np": 2.58}, "net_spin_moment_μB_per_formula_unit": 3.0}, "list_of_orders": [{"order": "parallel spins", "energy_meV_per_magnetic_atom": 0}, {"order": "spins opposed in none of the Np–Np pairs at 4.22 Å, none at 5.66 Å and all at 7.93 Å", "energy_meV_per_magnetic_atom": 0.0}, {"order": "spins opposed in none of the Np–Np pairs at 4.22 Å, all at 5.66 Å and none at 7.93 Å", "energy_meV_per_magnetic_atom": 0.0}, {"order": "spins opposed in none of the Np–Np pairs at 4.22 Å, all at 5.66 Å and all at 7.93 Å", "energy_meV_per_magnetic_atom": 0.1}, {"order": "spins opposed in all of the Np–Np pairs at 4.22 Å, none at 5.66 Å and half at 7.93 Å", "energy_meV_per_magnetic_atom": 0.7}]}, "ground_state": {"method": "r²SCAN", "program": "dft", "energy_above_hull_meV_per_atom": 1}, "notes_on_the_results": {"notes": ["By their coarse meshes of k-points, the list's energies can be several meV off.", "The lowest orders that were compared lie within 1 meV per magnetic atom of each other, so in this method the crystal would order only below about 10 K, if at all, unless other pairs of spins couple more strongly.", "The magnetic order is undecided, since the lowest states are too close to rank with confidence. One of them has opposed spins and no net moment, and the values are for another.", "This is the lowest state found from seven collinear starts. The list's distances and energies, per Np, are from rougher runs with fewer k-points, on the structure relaxed from parallel spins. With the full k-points, and relaxed only where that promised a gain, the best other state lies within 0.1 meV per Np of it. The list leaves out further states, from +0.7 up."]}}